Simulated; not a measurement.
{"series": "recombinative desorption, as the site's atoms change (reaction: CH₃* + H* → CH₄(g); crystal: Si; face: (001)-2×1; cover of the other sites: H; site: facing atoms of two dimer rows)", "what_changes": "the site's atoms", "about": "These values are gathered from the members' own records, and the series may have further members that aren't given here. A pair of members is compared in the methods that have both. The methods disagree on it if two put it in opposite orders, each by more than any stated margin, and it's otherwise too close to tell if one is within that margin. Signs are counted likewise. A percentage is null where the mean size is within the margin. Agreement between methods doesn't show that they're right.", "quantities": [{"quantity": "the barrier from the lowest earlier minimum on the surface to the saddle, in eV", "methods_and_checks": [{"for": ["at facing atoms of two dimer rows (Si–CH₃ and Ge–H)"], "about": "Plane-wave PAW DFT on slabs in VASP 6.6.1, with no zero-point terms. A learned potential proposed the structures, r²SCAN+rVV10 converged them, and any other method is a single point on those. This sort of step missed our check against measurements. Against 6 measured barriers to the desorption of H₂ from Si, Ge and diamond, and of HCl and HBr from Ge, with zero-point terms added and the lowest of our mechanisms for each, r²SCAN+rVV10 was off by 0.33 eV on average (15% of their mean size), and too high in 4. On the same structures the error was 0.34 eV (15%) in HSE06-D3(BJ), 0.43 eV (19%) in rev-vdW-DF2, 0.49 eV (21%) in RPBE. Of 8 differences over 0.3 eV between those cases, r²SCAN+rVV10 had the right sign in 8, and was off by 0.63 eV (39%) on average. Most of the references rest on desorption peaks with an assumed prefactor, and are uncertain by about 15%. The largest misses, on diamond, are each for one mechanism. These checks, and any counts of repeated searches, are from calculations in our DFT code, another code. On our DFT code's structures for 81 cases, VASP's barriers and energies differed from that code's by a mean 0.016 eV in r²SCAN+rVV10 (1.4% of their mean size), by 0.009 eV or less in HSE06-D3(BJ) and RPBE (under 1%), and by 0.031 eV in rev-vdW-DF2 (3%). In the 38 quickest of 64 cases that were repeated whole, r²SCAN+rVV10's values differed by a median 0.013 eV (1%). But three of those searches ended with another path or site, and had values up to fourfold, or 1.5 eV, apart. RPBE has no dispersion term, so can put a state that dispersion binds, as it does a large adsorbed molecule, far too high. The methods' agreement is therefore also counted without it. A value “on a cluster” is a hybrid's on the slab, corrected to the named method on a cluster that is cut from it, and so isn't independent of that hybrid's."}, {"for": ["at facing atoms of two dimer rows (Si–CH₃ and Si–H)"], "about": "Plane-wave PAW DFT on slabs in VASP 6.6.1, with no zero-point terms. A learned potential proposed the structures, r²SCAN+rVV10 converged them, and any other method is a single point on those. This sort of step missed our check against measurements. Against 6 measured barriers to the desorption of H₂ from Si, Ge and diamond, and of HCl and HBr from Ge, with zero-point terms added and the lowest of our mechanisms for each, r²SCAN+rVV10 was off by 0.33 eV on average (15% of their mean size), and too high in 4. On the same structures the error was 0.34 eV (15%) in HSE06-D3(BJ), 0.43 eV (19%) in rev-vdW-DF2, 0.49 eV (21%) in RPBE. Of 8 differences over 0.3 eV between those cases, r²SCAN+rVV10 had the right sign in 8, and was off by 0.63 eV (39%) on average. Most of the references rest on desorption peaks with an assumed prefactor, and are uncertain by about 15%. The largest misses, on diamond, are each for one mechanism. These checks, and any counts of repeated searches, are from calculations in our DFT code, another code. On our DFT code's structures for 81 cases, VASP's barriers and energies differed from that code's by a mean 0.016 eV in r²SCAN+rVV10 (1.4% of their mean size), by 0.009 eV or less in HSE06-D3(BJ) and RPBE (under 1%), and by 0.031 eV in rev-vdW-DF2 (3%). In the 38 quickest of 64 cases that were repeated whole, r²SCAN+rVV10's values differed by a median 0.013 eV (1%). But three of those searches ended with another path or site, and had values up to fourfold, or 1.5 eV, apart. RPBE has no dispersion term, so can put a state that dispersion binds, as it does a large adsorbed molecule, far too high. The methods' agreement is therefore also counted without it."}], "members": [{"member": "at facing atoms of two dimer rows (Si–CH₃ and Ge–H)", "r²SCAN+rVV10": 2.67, "HSE06-D3(BJ)": 2.8, "rev-vdW-DF2": 2.44, "RPBE": 2.62, "ωB97M-V on a cluster": 3.38}, {"member": "at facing atoms of two dimer rows (Si–CH₃ and Si–H)", "r²SCAN+rVV10": 2.9, "HSE06-D3(BJ)": 3.01, "rev-vdW-DF2": 2.66, "RPBE": 2.85}], "agreement": {"margin": 0.03, "all methods but RPBE and ωB97M-V on a cluster": {"on_each_member's_sign": {"agree": 2, "disagree": 0}, "on_each_pair's_order": {"agree": 1, "disagree": 0}}, "all methods": {"on_each_member's_sign": {"agree": 2, "disagree": 0}, "on_each_pair's_order": {"agree": 1, "disagree": 0}}, "HSE06-D3(BJ) against r²SCAN+rVV10": {"on_each_member's_sign": {"agree": 2, "disagree": 0}, "on_each_pair's_order": {"agree": 1, "disagree": 0}, "mean_difference": 0.12, "mean_absolute_difference_as_percent_of_the_mean_size": 4.3, "mean_absolute_difference_in_changes_between_members_as_percent_of_their_mean_size": 8.7}, "rev-vdW-DF2 against r²SCAN+rVV10": {"on_each_member's_sign": {"agree": 2, "disagree": 0}, "on_each_pair's_order": {"agree": 1, "disagree": 0}, "mean_difference": -0.235, "mean_absolute_difference_as_percent_of_the_mean_size": 8.4, "mean_absolute_difference_in_changes_between_members_as_percent_of_their_mean_size": 4.3}, "RPBE against r²SCAN+rVV10": {"on_each_member's_sign": {"agree": 2, "disagree": 0}, "on_each_pair's_order": {"agree": 1, "disagree": 0}, "mean_difference": -0.05, "mean_absolute_difference_as_percent_of_the_mean_size": 1.8, "mean_absolute_difference_in_changes_between_members_as_percent_of_their_mean_size": 0.0}}}, {"quantity": "the largest rise on the whole way from the reactants to the products, any desorption included, in eV", "methods_and_checks": [{"for": ["at facing atoms of two dimer rows (Si–CH₃ and Ge–H)"], "about": "Plane-wave PAW DFT on slabs in VASP 6.6.1, with no zero-point terms. A learned potential proposed the structures, r²SCAN+rVV10 converged them, and any other method is a single point on those. This sort of step missed our check against measurements. Against 6 measured barriers to the desorption of H₂ from Si, Ge and diamond, and of HCl and HBr from Ge, with zero-point terms added and the lowest of our mechanisms for each, r²SCAN+rVV10 was off by 0.33 eV on average (15% of their mean size), and too high in 4. On the same structures the error was 0.34 eV (15%) in HSE06-D3(BJ), 0.43 eV (19%) in rev-vdW-DF2, 0.49 eV (21%) in RPBE. Of 8 differences over 0.3 eV between those cases, r²SCAN+rVV10 had the right sign in 8, and was off by 0.63 eV (39%) on average. Most of the references rest on desorption peaks with an assumed prefactor, and are uncertain by about 15%. The largest misses, on diamond, are each for one mechanism. These checks, and any counts of repeated searches, are from calculations in our DFT code, another code. On our DFT code's structures for 81 cases, VASP's barriers and energies differed from that code's by a mean 0.016 eV in r²SCAN+rVV10 (1.4% of their mean size), by 0.009 eV or less in HSE06-D3(BJ) and RPBE (under 1%), and by 0.031 eV in rev-vdW-DF2 (3%). In the 38 quickest of 64 cases that were repeated whole, r²SCAN+rVV10's values differed by a median 0.013 eV (1%). But three of those searches ended with another path or site, and had values up to fourfold, or 1.5 eV, apart. RPBE has no dispersion term, so can put a state that dispersion binds, as it does a large adsorbed molecule, far too high. The methods' agreement is therefore also counted without it. A value “on a cluster” is a hybrid's on the slab, corrected to the named method on a cluster that is cut from it, and so isn't independent of that hybrid's."}, {"for": ["at facing atoms of two dimer rows (Si–CH₃ and Si–H)"], "about": "Plane-wave PAW DFT on slabs in VASP 6.6.1, with no zero-point terms. A learned potential proposed the structures, r²SCAN+rVV10 converged them, and any other method is a single point on those. This sort of step missed our check against measurements. Against 6 measured barriers to the desorption of H₂ from Si, Ge and diamond, and of HCl and HBr from Ge, with zero-point terms added and the lowest of our mechanisms for each, r²SCAN+rVV10 was off by 0.33 eV on average (15% of their mean size), and too high in 4. On the same structures the error was 0.34 eV (15%) in HSE06-D3(BJ), 0.43 eV (19%) in rev-vdW-DF2, 0.49 eV (21%) in RPBE. Of 8 differences over 0.3 eV between those cases, r²SCAN+rVV10 had the right sign in 8, and was off by 0.63 eV (39%) on average. Most of the references rest on desorption peaks with an assumed prefactor, and are uncertain by about 15%. The largest misses, on diamond, are each for one mechanism. These checks, and any counts of repeated searches, are from calculations in our DFT code, another code. On our DFT code's structures for 81 cases, VASP's barriers and energies differed from that code's by a mean 0.016 eV in r²SCAN+rVV10 (1.4% of their mean size), by 0.009 eV or less in HSE06-D3(BJ) and RPBE (under 1%), and by 0.031 eV in rev-vdW-DF2 (3%). In the 38 quickest of 64 cases that were repeated whole, r²SCAN+rVV10's values differed by a median 0.013 eV (1%). But three of those searches ended with another path or site, and had values up to fourfold, or 1.5 eV, apart. RPBE has no dispersion term, so can put a state that dispersion binds, as it does a large adsorbed molecule, far too high. The methods' agreement is therefore also counted without it."}], "members": [{"member": "at facing atoms of two dimer rows (Si–CH₃ and Ge–H)", "r²SCAN+rVV10": 2.67, "HSE06-D3(BJ)": 2.8, "rev-vdW-DF2": 2.44, "RPBE": 2.62, "ωB97M-V on a cluster": 3.38}, {"member": "at facing atoms of two dimer rows (Si–CH₃ and Si–H)", "r²SCAN+rVV10": 2.9, "HSE06-D3(BJ)": 3.01, "rev-vdW-DF2": 2.66, "RPBE": 2.85}], "agreement": {"margin": 0.03, "all methods but RPBE and ωB97M-V on a cluster": {"on_each_member's_sign": {"agree": 2, "disagree": 0}, "on_each_pair's_order": {"agree": 1, "disagree": 0}}, "all methods": {"on_each_member's_sign": {"agree": 2, "disagree": 0}, "on_each_pair's_order": {"agree": 1, "disagree": 0}}, "HSE06-D3(BJ) against r²SCAN+rVV10": {"on_each_member's_sign": {"agree": 2, "disagree": 0}, "on_each_pair's_order": {"agree": 1, "disagree": 0}, "mean_difference": 0.12, "mean_absolute_difference_as_percent_of_the_mean_size": 4.3, "mean_absolute_difference_in_changes_between_members_as_percent_of_their_mean_size": 8.7}, "rev-vdW-DF2 against r²SCAN+rVV10": {"on_each_member's_sign": {"agree": 2, "disagree": 0}, "on_each_pair's_order": {"agree": 1, "disagree": 0}, "mean_difference": -0.235, "mean_absolute_difference_as_percent_of_the_mean_size": 8.4, "mean_absolute_difference_in_changes_between_members_as_percent_of_their_mean_size": 4.3}, "RPBE against r²SCAN+rVV10": {"on_each_member's_sign": {"agree": 2, "disagree": 0}, "on_each_pair's_order": {"agree": 1, "disagree": 0}, "mean_difference": -0.05, "mean_absolute_difference_as_percent_of_the_mean_size": 1.8, "mean_absolute_difference_in_changes_between_members_as_percent_of_their_mean_size": 0.0}}}, {"quantity": "the reaction energy, in eV", "methods_and_checks": [{"for": ["at facing atoms of two dimer rows (Si–CH₃ and Ge–H)"], "about": "Plane-wave PAW DFT on slabs in VASP 6.6.1, with no zero-point terms. A learned potential proposed the structures, r²SCAN+rVV10 converged them, and any other method is a single point on those. This sort of step missed our check against measurements. Against 6 measured barriers to the desorption of H₂ from Si, Ge and diamond, and of HCl and HBr from Ge, with zero-point terms added and the lowest of our mechanisms for each, r²SCAN+rVV10 was off by 0.33 eV on average (15% of their mean size), and too high in 4. On the same structures the error was 0.34 eV (15%) in HSE06-D3(BJ), 0.43 eV (19%) in rev-vdW-DF2, 0.49 eV (21%) in RPBE. Of 8 differences over 0.3 eV between those cases, r²SCAN+rVV10 had the right sign in 8, and was off by 0.63 eV (39%) on average. Most of the references rest on desorption peaks with an assumed prefactor, and are uncertain by about 15%. The largest misses, on diamond, are each for one mechanism. These checks, and any counts of repeated searches, are from calculations in our DFT code, another code. On our DFT code's structures for 81 cases, VASP's barriers and energies differed from that code's by a mean 0.016 eV in r²SCAN+rVV10 (1.4% of their mean size), by 0.009 eV or less in HSE06-D3(BJ) and RPBE (under 1%), and by 0.031 eV in rev-vdW-DF2 (3%). In the 38 quickest of 64 cases that were repeated whole, r²SCAN+rVV10's values differed by a median 0.013 eV (1%). But three of those searches ended with another path or site, and had values up to fourfold, or 1.5 eV, apart. RPBE has no dispersion term, so can put a state that dispersion binds, as it does a large adsorbed molecule, far too high. The methods' agreement is therefore also counted without it. A value “on a cluster” is a hybrid's on the slab, corrected to the named method on a cluster that is cut from it, and so isn't independent of that hybrid's."}, {"for": ["at facing atoms of two dimer rows (Si–CH₃ and Si–H)"], "about": "Plane-wave PAW DFT on slabs in VASP 6.6.1, with no zero-point terms. A learned potential proposed the structures, r²SCAN+rVV10 converged them, and any other method is a single point on those. This sort of step missed our check against measurements. Against 6 measured barriers to the desorption of H₂ from Si, Ge and diamond, and of HCl and HBr from Ge, with zero-point terms added and the lowest of our mechanisms for each, r²SCAN+rVV10 was off by 0.33 eV on average (15% of their mean size), and too high in 4. On the same structures the error was 0.34 eV (15%) in HSE06-D3(BJ), 0.43 eV (19%) in rev-vdW-DF2, 0.49 eV (21%) in RPBE. Of 8 differences over 0.3 eV between those cases, r²SCAN+rVV10 had the right sign in 8, and was off by 0.63 eV (39%) on average. Most of the references rest on desorption peaks with an assumed prefactor, and are uncertain by about 15%. The largest misses, on diamond, are each for one mechanism. These checks, and any counts of repeated searches, are from calculations in our DFT code, another code. On our DFT code's structures for 81 cases, VASP's barriers and energies differed from that code's by a mean 0.016 eV in r²SCAN+rVV10 (1.4% of their mean size), by 0.009 eV or less in HSE06-D3(BJ) and RPBE (under 1%), and by 0.031 eV in rev-vdW-DF2 (3%). In the 38 quickest of 64 cases that were repeated whole, r²SCAN+rVV10's values differed by a median 0.013 eV (1%). But three of those searches ended with another path or site, and had values up to fourfold, or 1.5 eV, apart. RPBE has no dispersion term, so can put a state that dispersion binds, as it does a large adsorbed molecule, far too high. The methods' agreement is therefore also counted without it."}], "members": [{"member": "at facing atoms of two dimer rows (Si–CH₃ and Ge–H)", "r²SCAN+rVV10": 1.84, "HSE06-D3(BJ)": 1.87, "rev-vdW-DF2": 1.82, "RPBE": 1.43}, {"member": "at facing atoms of two dimer rows (Si–CH₃ and Si–H)", "r²SCAN+rVV10": 2.14, "HSE06-D3(BJ)": 2.14, "rev-vdW-DF2": 2.14, "RPBE": 1.75}], "agreement": {"margin": 0.03, "all methods but RPBE": {"on_each_member's_sign": {"agree": 2, "disagree": 0}, "on_each_pair's_order": {"agree": 1, "disagree": 0}}, "all methods": {"on_each_member's_sign": {"agree": 2, "disagree": 0}, "on_each_pair's_order": {"agree": 1, "disagree": 0}}, "HSE06-D3(BJ) against r²SCAN+rVV10": {"on_each_member's_sign": {"agree": 2, "disagree": 0}, "on_each_pair's_order": {"agree": 1, "disagree": 0}, "mean_difference": 0.015, "mean_absolute_difference_as_percent_of_the_mean_size": 0.8, "mean_absolute_difference_in_changes_between_members_as_percent_of_their_mean_size": 10.0}, "rev-vdW-DF2 against r²SCAN+rVV10": {"on_each_member's_sign": {"agree": 2, "disagree": 0}, "on_each_pair's_order": {"agree": 1, "disagree": 0}, "mean_difference": -0.01, "mean_absolute_difference_as_percent_of_the_mean_size": 0.5, "mean_absolute_difference_in_changes_between_members_as_percent_of_their_mean_size": 6.7}, "RPBE against r²SCAN+rVV10": {"on_each_member's_sign": {"agree": 2, "disagree": 0}, "on_each_pair's_order": {"agree": 1, "disagree": 0}, "mean_difference": -0.4, "mean_absolute_difference_as_percent_of_the_mean_size": 20.1, "mean_absolute_difference_in_changes_between_members_as_percent_of_their_mean_size": 6.7}}}]}